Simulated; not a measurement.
{"formula": "MnGeAs2", "space_group": "I-42d", "property": "relaxed structure and ground state", "method": {"name": "revPBE+D3", "program": "dft", "in_general": "The crystal is relaxed with density functional theory in a plane-wave PAW code, using revPBE+D3, with spin. That is revPBE, a GGA functional, with the D3(BJ) correction for dispersion forces. DFT starts from a learned potential's guess (PET-MAD or PET-OMat) where that lies near the starting structure, and from the starting structure too where the guess goes far. A few collinear magnetic orders are tried wherever a moment survives, and the relaxation keeps the starting symmetry unless such an order lowers it. All this is at 0 K, for perfectly ordered crystals, without zero-point energy, spin–orbit coupling or a Hubbard U."}, "values": {"volume_Å3_per_atom": 22.18, "density_g_per_cm3": 5.19, "formation_energy_eV_per_atom": -0.017, "band_gap_eV": 0.55, "least_direct_gap_eV": 0.82, "magnetic_order": "antiferromagnetic", "net_spin_moment_μB_per_formula_unit": 0.0, "largest_atomic_spin_moment_μB": 3.61}, "structure": {"cell": {"a": 5.729, "c": 10.812}, "sites": [["Mn", "4a", 0, 0, 0], ["Ge", "4b", 0, 0, 0.5], ["As", "8d", 0.2518, 0.25, 0.125]], "relaxed_in": "revPBE+D3", "starting_structure": "a calculated one from the Alexandria database", "before_relaxation": {"space_group": "I-42d", "cell": {"a": 5.791, "c": 11.388}, "sites": [["Mn", "4a", 0, 0, 0], ["Ge", "4b", 0, 0, 0.5], ["As", "8d", 0.2445, 0.25, 0.125]]}}, "notes_on_the_results": {"notes": ["Relaxed MnGeAs₂: space group I-42d, 8 atoms in the primitive cell, 22.18 Å³ per atom, 5.19 g/cm³", "Neighbours: Mn has 4 As at 2.44 Å [MnAs₄ tetrahedron]. Ge has 4 As at 2.43 Å [GeAs₄ tetrahedron]. As has 2 Ge at 2.43 Å and 2 Mn at 2.44 Å. The shortest Mn–Mn distance is 3.94 Å, Mn–Ge 3.94 Å and Ge–Ge 3.94 Å.", "Formation energy: −0.017 eV per atom, from antiferromagnetic γ-Mn (space group I4/mmm, not its usual form), Ge (space group Fd-3m) and grey As (space group R-3m).", "Magnetism: antiferromagnetic, with no net moment. Spins are opposed in all of the Mn–Mn pairs at 3.94 Å. The spins form alternating (001) layers, 2.7 Å apart. The moments within atomic spheres, whose radii are about 0.4 of each atom's shortest bond and so grow with it, are Mn ±3.61 μB.", "This is the lowest state found from six collinear starts. On the structure relaxed from parallel spins, rougher runs with fewer k-points give the states these energies in meV per Mn, by the share of Mn–Mn pairs that are opposed: this order (all at 3.97 Å and none at 5.71 Å), −199; 3/4 at 3.97 Å and half at 5.71 Å, −155; half at 3.97 Å and none at 5.71 Å, −94; half at 3.97 Å and all at 5.71 Å, −86; parallel, 0. With each relaxed and with the full k-points, this state lies 211 meV per Mn below parallel spins. The list leaves out further states, from −67 up. In the list, the states at −155, −94, −86 and 0 are metals.", "Band gap (revPBE+D3): 0.55 eV, indirect, from Γ to the zone-boundary point k = (0, 0, 1). The least direct gap is 0.82 eV, at a point near k = (0, 0, 0.5). Here k is in the reciprocal axes of the conventional cell."]}, "run_times": {"this_calculation": ["The learned potential PET-OMat, first guess at the structure, which DFT may not use (8 atoms): 14 s on 4 vCPUs (AMD EPYC).", "revPBE+D3 single point, 7 runs (spin-polarised): from 8 s (8 atoms, 75 k-points) to 21 s (8 atoms, 600 k-points) on 4 vCPUs (AMD EPYC), summing to 87 s.", "revPBE+D3 single point, 3 runs (16 atoms, 108 k-points, spin-polarised, light settings): 9 to 17 s each on 16 vCPUs (AMD EPYC), summing to 35 s.", "revPBE+D3 relaxation, 2 runs (8 atoms, spin-polarised): 13 s (5×5×5 k-mesh, 5 steps) and 33 s (200 k-points, 6 steps) on 4 vCPUs (AMD EPYC).", "revPBE+D3 relaxation (16 atoms, 128 k-points, spin-polarised, 8 steps): 31 s on 16 vCPUs (AMD EPYC).", "revPBE+D3 single point with band energies (8 atoms, 245 k-points, bands at 127 k-points, spin-polarised): 20 s on 16 vCPUs (Intel Xeon).", "revPBE+D3 single point with band energies (8 atoms, 245 k-points, bands at 16 k-points, spin-polarised): 15 s on 4 vCPUs (AMD EPYC).", "s-dftd3, D3 dispersion energies at several volumes (8 atoms): 1 s on 4 vCPUs (AMD EPYC).", "Together these used 34 vCPU-minutes."]}}